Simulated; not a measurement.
{"formula": "C18H26CuN4O4", "space_group": "P-1", "property": "magnetic ordering temperature, exchange couplings and magnons", "method": {"name": "r²SCAN+rVV10 fit to collinear orders' energies, with a classical Monte Carlo", "program": "The DFT code and UppASD 6.0.2", "known_error": "Our tests had too few crystals with such spins to give its error."}, "notes": ["These values belong to the calculated collinear order, which may well not be the real one, and another order would have others.", "The couplings are from the energies of collinear orders, with the relaxed crystal held. 12 runs were made, in cells of up to 106 atoms. The k-meshes have 12 points.", "This fit gave KCuF₃ five times its measured temperature, so with spins on Cu its temperatures may be far too high.", "The model leaves out anisotropy, which can hold a collinear order against a small gain.", "The Curie–Weiss temperature is much rougher than an ordering temperature, and can have the wrong sign where couplings compete.", "A coupling's neighbours are the number of such pairs that an atom of its first site has, on average.", "With the same couplings, quantum spins S would have mean-field and Curie–Weiss temperatures (S + 1)/S times as large as these classical ones.", "The remaining notes are on the crystal's structure and ground state.", "r²SCAN binds monovalent Cu in oxides too weakly against divalent Cu and the metal, by about 0.1 eV for each Cu atom in our test against measurement. So it makes Cu₂O unstable against CuO and Cu, though the real one is stable.", "Without a U, the gap in r²SCAN+rVV10 of a compound with moments on an open d shell can be several times too narrow.", "r²SCAN+rVV10 can choose the wrong magnetic order, or give one to a crystal that really has none."], "caution": "Some of these results are doubtful; see the notes after them.", "values": {"curie_temperature_K": null, "mean_field_temperature_K": null, "curie_weiss_temperature_K": -0.41, "model_keeps_the_order": false, "magnon_bandwidth_meV": null, "mean_spins_with_what_they_induce_μB": {"Cu": 1.0}, "chief_couplings": [{"pair": "Cu–Cu", "distance_Å": 7.43, "neighbours": 2, "J_meV": -0.05}, {"pair": "Cu–Cu", "distance_Å": 7.9, "neighbours": 2, "J_meV": -0.01}, {"pair": "Cu–Cu", "distance_Å": 7.91, "neighbours": 2, "J_meV": 0.0}]}, "structure": {"cell": {"a": 7.896, "b": 7.425, "c": 7.912, "alpha": 93.67, "beta": 99.73, "gamma": 92.12}, "sites": [["N", "2i", 0.1714, 0.8474, 0.9085], ["N", "2i", 0.4648, 0.4728, 0.275], ["H", "2i", -0.0255, 0.6195, 0.4092], ["H", "2i", 0.044, 0.6093, 0.9429], ["H", "2i", 0.0522, 0.1703, 0.4832], ["H", "2i", 0.1553, 0.7452, 0.5371], ["H", "2i", 0.2465, 0.4103, 0.8402], ["H", "2i", 0.2293, 0.335, 0.1649], ["H", "2i", 0.2227, 0.4934, 0.3416], ["H", "2i", 0.3116, 0.2806, 0.3752], ["H", "2i", 0.3233, 0.0667, 0.8693], ["H", "2i", 0.3817, 0.2874, 0.6644], ["H", "2i", 0.406, 0.7242, 0.376], ["H", "2i", 0.4511, 0.1073, 0.2307], ["H", "2i", 0.4444, 0.7248, 0.1623], ["Cu", "1a", 0, 0, 0], ["C", "2i", 0.0348, 0.7534, 0.4484], ["C", "2i", 0.0627, 0.8549, 0.2957], ["C", "2i", 0.1557, 0.6659, 0.8993], ["C", "2i", 0.2721, 0.5545, 0.8414], ["C", "2i", 0.2986, 0.3909, 0.2903], ["C", "2i", 0.3126, 0.9207, 0.8603], ["C", "2i", 0.4194, 0.6304, 0.7879], ["C", "2i", 0.4384, 0.8216, 0.8031], ["C", "2i", 0.5153, 0.3314, 0.7132], ["O", "2i", 0.045, 0.1855, 0.8447], ["O", "2i", 0.179, 0.9747, 0.3087]], "relaxed_in": "r²SCAN+rVV10", "starting_structure": "a measured one from the Crystallography Open Database"}, "ground_state": {"method": "r²SCAN+rVV10", "program": "dft", "energy_above_hull_meV_per_atom": 159, "magnetic_order": "ferromagnetic", "kind_of_order_is_decided_in_this_method": false}, "notes_on_the_results": {"notes": ["They are fitted to E = −Σ J e·e over pairs of unit vectors, so a positive J favours parallel spins. There are 3 couplings, out to 7.9 Å, which take in those of longer bonds. The fit misses the energies by 0.00 meV per spin, where those energies span 0.11 meV per spin. One of the orders lies 0.11 meV per spin below the calculated order.", "All of one atom's couplings add up to: Cu −0.11 meV.", "Cooled in UppASD, the model ends in another collinear order, 0.11 meV per spin below this order. In that state the Cu–Cu pairs at 7.43 Å that are parallel in this order have a mean cosine of −1.00, and the Cu–Cu pairs at 7.90 Å that are parallel in this order have a mean cosine of −1.00.", "In a classical Monte Carlo (UppASD) the cooled state orders at 0.25 K, against 0.48 K in mean field. Since that state isn't the collinear order that was calculated, neither of its temperatures is given as a value.", "The remaining notes are on the crystal's structure and ground state.", "Its volume ends 7% smaller than in the measured structure from which it began. The calculation leaves out thermal and zero-point expansion.", "The magnetic order is undecided, since the lowest states are too close to rank with confidence. The spins lie 7.4 Å or more apart and hardly couple, so they would be paramagnetic at all but the lowest temperatures.", "The gap depends on the order: in r²SCAN+rVV10 and on the same k-points, another state, with opposed spins and no net moment, has a gap that is 0.06 eV wider."]}, "run_times": {"this_property": ["r²SCAN+rVV10 single point, 12 runs (106 atoms, 12 k-points, spin-polarised): 16 to 26 s each on 16 vCPUs (AMD EPYC), summing to 3.7 min.", "UppASD, classical Heisenberg Monte Carlo temperature scan with the model's ground state (1 spin and 3 couplings per cell, supercells of some thousands of spins): 30 s on 16 vCPUs (AMD EPYC).", "Together these used 67 vCPU-minutes."]}}